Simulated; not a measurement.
{"formula": "Ag2Mo3OSe6", "space_group": "P-62m", "property": "a calculation that gave no result", "of": {"calculation": "small strains"}, "method": {"name": "small strains, for the crystal as relaxed in r²SCAN", "program": "The DFT code for the ground state"}, "notes": ["The remaining notes are on the crystal's structure and ground state.", "r²SCAN can give a metal moments that are too large, or that the real one lacks, and can choose the wrong order."], "caution": "The crystal's structure or ground state is in some doubt; see the notes after the results.", "structure": {"cell": {"a": 5.744, "c": 8.211}, "sites": [["Ag", "2c", "1/3", "2/3", 0], ["Mo", "3g", 0.3039, 0, 0.5], ["O", "1a", 0, 0, 0], ["Se", "2e", 0, 0, 0.2783], ["Se", "4h", "1/3", "2/3", 0.3074]], "relaxed_in": "r²SCAN", "starting_structure": "a calculated one, made by putting other elements into a structure from the Materials Project or the Crystallography Open Database and relaxing it with the learned potential PET-OMat"}, "ground_state": {"method": "r²SCAN", "program": "dft", "energy_above_hull_meV_per_atom": 470, "magnetic_order": "antiferromagnetic", "kind_of_order_is_decided_in_this_method": false}, "notes_on_the_results": {"notes": ["A strained cell's calculation didn't finish.", "The remaining notes are on the crystal's structure and ground state.", "The magnetic order is undecided, since the lowest states are too close to rank with confidence."]}, "run_times": {"this_calculation": ["r²SCAN relaxation in a fixed cell for the elastic constants, 5 runs (24 atoms, 420 k-points, spin-polarised): from 3.0 h (12 steps) to 4.9 h (19 steps) on 16 vCPUs, summing to 20 h.", "r²SCAN relaxation in a fixed cell for the elastic constants, unfinished (24 atoms, 420 k-points, spin-polarised): 5.0 h on 16 vCPUs (AMD EPYC).", "Together these used 408 vCPU-hours."]}}